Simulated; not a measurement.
{"formula": "CeFe2Cl8", "space_group": "C2/m", "property": "orbital make-up of the electronic states", "method": {"name": "r²SCAN+U+rVV10 (U = 2.5 eV on Fe), with Löwdin's projections of the states", "program": "our DFT code", "known_error": "In our tests on eleven compounds of Cr to Ni, VASP's U, which acts on other orbitals than our DFT code's, gave the d states 1 to 9 points more of the valence edge, in one made the lowest empty state another band's, and moved the d states' centre up by up to 0.4 eV and the anion's p down by up to 0.6 in the five where those were compared, while another choice of orbitals often changes a share by 10 to 60% of itself."}, "notes": ["Our DFT code projects the states on free atoms' orbitals, made orthogonal by Löwdin's method, and our own script averages over energy, so counts and shares are approximate.", "A shell's centre is the mean energy of the middle 80% of its filled states, over all its element's atoms, and its marks are the means around their 10% and 90% points. Its count includes its share of the bonds, so a formally empty shell has one too.", "Energies are from the valence-band top, and states are counted down to −12 eV, or −17 for Ce 5d and Cl 3p. A shell may have gaps between its marks, so its centre is a mean and needn't be a level. Weight in a distant band can pull a mark far out, and the centre too.", "The U lowers the filled states of the shell that it acts on and raises the empty ones, so these figures depend on its size.", "The shares of the highest filled and the lowest empty state are means over any states that are degenerate with them. Those within 0.3 eV can differ, since a flatter band nearby can outweigh that state.", "The rest of the states lies in shells that aren't named, such as most elements' outer s, or in no orbital, as between the atoms. Most metals' empty p shells aren't projected on, so their neighbours' counts and shares take in part of that weight.", "The d shell of Ce is wide enough to take in part of the neighbours' states, so its weight in the filled states can be too high.", "These states are calculated without spin–orbit coupling, which would split Ce 4f.", "The remaining notes are on the crystal's structure and ground state.", "r²SCAN leaves the 4f electron of trivalent Ce at the Fermi level, which can make an insulator a metal. A partly filled 4f shell has several states in r²SCAN, and a calculation can end in one that is up to 0.1 eV per atom above the lowest.", "Beside the open 4f shell of trivalent Ce, Eu or Yb, the gap in r²SCAN+U+rVV10 usually opens at the 4f levels, and was 4 to 8 times too narrow in our tests on five oxides.", "r²SCAN+U+rVV10 can choose the wrong magnetic order, or give one to a crystal that really has none."], "caution": "The crystal's structure or ground state is in some doubt; see the notes after the results.", "structure": {"cell": {"a": 12.996, "b": 7.384, "c": 6.226, "beta": 93.14}, "sites": [["Ce", "2a", 0, 0, 0], ["Fe", "4i", 0.1881, 0, 0.6298], ["Cl", "4i", 0.1747, 0, 0.2547], ["Cl", "4i", 0.3477, 0, 0.7545], ["Cl", "8j", 0.0874, 0.2398, 0.7448]], "relaxed_in": "r²SCAN+U+rVV10 (U = 2.5 eV on Fe)", "starting_structure": "a calculated one from the Alexandria database"}, "values": {"filled_shells": {"Ce 5d": {"electrons_per_atom": 1.8, "centre_eV": null, "lower_mark_eV": null, "upper_mark_eV": -2.2}, "Ce 4f": {"electrons_per_atom": 1.0, "centre_eV": -1.35, "lower_mark_eV": -3.1, "upper_mark_eV": -0.2}, "Fe 3d": {"electrons_per_atom": 6.1, "centre_eV": -4.26, "lower_mark_eV": -5.7, "upper_mark_eV": -0.7}, "Cl 3p": {"electrons_per_atom": 5.4, "centre_eV": -2.62, "lower_mark_eV": -4.3, "upper_mark_eV": -1.1}}, "shares_within_0.3_eV_of_the_valence_band_top_percent": {"Fe 3d": 64, "Ce 4f": 22, "Cl 3p": 10, "Ce 5d": 2, "the rest": 2}, "shares_within_0.3_eV_of_the_conduction_band_bottom_percent": {"Ce 4f": 87, "Fe 3d": 7, "Cl 3p": 6}, "shares_of_the_highest_filled_state_percent": {"Fe 3d": 79, "Cl 3p": 15, "Ce 5d": 3, "the rest": 2}, "shares_of_the_lowest_empty_state_percent": {"Ce 4f": 85, "Fe 3d": 11, "Cl 3p": 3}}, "ground_state": {"method": "r²SCAN+U+rVV10", "program": "our DFT code", "energy_above_hull_meV_per_atom": 140, "magnetic_order": "antiferromagnetic"}, "notes_on_the_results": {"notes": ["Part of Ce 5d lies far down, among the s bands, which pull its lower mark down to −15.3 eV, and can pull its centre too, which comes out at −5.19 eV, so neither is given as a value.", "The remaining notes are on the crystal's structure and ground state.", "The electrons with a U may settle in several states, and this is the lowest that a search found in this cell."]}, "run_times": {"this_property": ["Our DFT code, r²SCAN+U+rVV10 single point with density of states (22 atoms, 60 k-points, 360-point k-mesh for the density of states, spin-polarised): 4.1 min on 16 vCPUs (Intel Xeon)."]}}